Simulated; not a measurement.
{"formula": "FeGaO3", "space_group": "Pna2_1", "property": "relaxed structure and formation energy", "method": {"name": "r²SCAN+U (U = 2.5 eV on Fe)", "program": "dft", "known_error": "On oxides and halides with a U in our tests, it missed measured formation enthalpies by 0.03 eV per atom and volumes by 1% on average. Its competing phases and elements may have used any of our builds. Put on one zero, their energies agreed within 0.13 meV per atom in nine of ten, but about one magnetic run in fifty ended in another state."}, "notes": ["A learned potential took the relaxation's first steps, and DFT finished it. No distortion of lower symmetry was looked for, except any that an order of spins or orbitals brings, so the crystal may be unstable against one.", "The hull is built from a list of measured and predicted phases of these elements, in the same method. Most of those were relaxed by a learned potential and then loosely by DFT, which in a few left the potential's cell as it was.", "The energies of the metals with a U, and of O₂, F₂ and Cl₂, each have a shift that is fitted to measured formation enthalpies.", "A label such as Fe1 counts that element's sites, in the structure's order.", "The formation energy is relative to Fe's fitted energy, α-Ga and O₂'s fitted energy.", "Our list of phases has no other structure of this formula, so none was compared.", "In our tests on oxides, the gap in r²SCAN with a U missed measured ones by 0.5 eV on average, and was about as often too wide as too narrow.", "r²SCAN+U can choose the wrong magnetic order, or give one to a crystal that really has none."], "structure": {"cell": {"a": 5.088, "b": 8.731, "c": 9.418}, "sites": [["Fe", "4a", 0.1717, 0.0318, 0], ["Fe", "4a", 0.1859, 0.3476, 0.2134], ["Ga", "4a", 0.1733, 0.3472, 0.7957], ["Ga", "4a", 0.1835, 0.6612, 0.9887], ["O", "4a", 0.0124, 0.1693, 0.8563], ["O", "4a", 0.0143, 0.4885, 0.3647], ["O", "4a", 0.0184, 0.8219, 0.872], ["O", "4a", 0.1544, 0.3376, 0.5986], ["O", "4a", 0.159, 0.6685, 0.6239], ["O", "4a", 0.1591, 0.0004, 0.5948]], "relaxed_in": "r²SCAN+U (U = 2.5 eV on Fe)", "before_relaxation": {"source": "a calculated one from the Materials Project", "space_group": "Pna2_1", "cell": {"a": 5.167, "b": 8.863, "c": 9.536}, "sites": [["Fe", "4a", 0.175, 0.0315, 0], ["Fe", "4a", 0.1912, 0.3481, 0.2158], ["Ga", "4a", 0.1748, 0.3472, 0.7979], ["Ga", "4a", 0.1855, 0.6609, 0.9917], ["O", "4a", 0.0135, 0.1695, 0.8581], ["O", "4a", 0.0131, 0.4885, 0.366], ["O", "4a", 0.0245, 0.8226, 0.8746], ["O", "4a", 0.1531, 0.3386, 0.6005], ["O", "4a", 0.1529, 0.6697, 0.6262], ["O", "4a", 0.1563, 0.0017, 0.5954]]}}, "values": {"formation_energy_eV_per_atom": -1.93, "energy_above_hull_meV_per_atom": 10, "band_gap_eV": 2.61, "gap_is_direct": false, "least_direct_gap_eV": 2.79, "density_g_per_cm3": 5.51, "volume_Å3_per_atom": 10.46, "magnetic_order": "ferrimagnetic", "kind_of_order_is_decided_in_this_method": true, "net_moment_μB_per_formula_unit": 0.0, "dimensions_of_bonding": 3, "is_polar": true, "nearest_neighbours_Å": {"Ga–O": 1.82, "Fe–O": 1.88}, "neighbours": {"Fe1 and Fe2": "6 O at 1.88 to 2.35 Å [FeO₆ octahedron, uneven bonds, angles 75 to 103°]", "Ga1": "4 O at 1.82 to 1.86 Å [GaO₄ tetrahedron, angles 104 to 116°]", "Ga2": "6 O at 1.90 to 2.03 Å [GaO₆ octahedron, angles 83 to 99°]", "O1": "2 Ga at 1.82 and 1.85 Å and 1 Fe at 1.98 Å", "O2": "2 Ga at 1.84 and 2.02 Å and 2 Fe at 2.08 Å", "O3": "2 Ga at 1.97 and 2.03 Å and 3 Fe (1 at 2.13, 1 at 2.33 and 1 at 2.35 Å)", "O4": "3 Ga (1 at 1.86, 1 at 2.01 and 1 at 2.03 Å) and 1 Fe at 2.13 Å", "O5": "3 Fe (1 at 1.88, 1 at 1.94 and 1 at 1.95 Å)", "O6": "1 Ga at 1.90 Å and 2 Fe at 1.91 and 1.93 Å"}, "shortest_distances_of_other_pairs_Å": {"Ga–Ga": 2.98, "Fe–Ga": 3.0, "Fe–Fe": 3.06}, "lowest_mixture_of_other_formulas": [{"formula": "Fe2O3", "space_group": "R-3c", "share_of_atoms": 0.5, "formation_energy_eV_per_atom": -1.703, "structure_is_from": "the Materials Project"}, {"formula": "Ga2O3", "space_group": "C2/m", "share_of_atoms": 0.5, "formation_energy_eV_per_atom": -2.176, "structure_is_from": "the Materials Project"}], "energy_above_that_mixture_meV_per_atom": 10}, "measured": ["Measured: band gap 2.2 eV (orthorhombic Pna21, powder, 300 K, UV-vis diffuse reflectance).", "Measured on GaFeO3 (rhombohedral, R3c): band gap 2.26 eV (film, nanostructure, UV-vis absorption).", "Measured: band gap 2.7 eV (approximate value, photocatalyst powder).", "Measured: density 5330 kg/m³, or 5.33 g/cm³.", "Measured: density 5330 kg/m³.", "Measured: density 5.53 g/cm³ (orthorhombic, single crystal, X-ray density, Ga(2-x)Fe(x)O3 with x near 1, X-ray diffraction).", "Measured: saturation moment per atom 0.09 μB (orthorhombic Pc2_1n, ceramic, 5 K, vibrating sample magnetometry)."], "notes_on_the_results": {"notes": ["Through its 6 O, Fe1 shares edges with 1 Fe and 3 Ga, and corners with 4 Fe (Fe–O–Fe 122 to 167°) and 4 Ga. Through its 6 O, Fe2 shares edges with 3 Fe and 2 Ga, and corners with 4 Fe (Fe–O–Fe 122 to 167°) and 3 Ga. Through its 4 O, Ga1 shares corners with 5 Fe and 5 Ga (Ga–O–Ga 113 to 124°). Through its 6 O, Ga2 shares edges with 5 Fe and 2 Ga, and corners with 2 Fe and 3 Ga (Ga–O–Ga 117 to 124°).", "The relaxed crystal is itself among the listed phases, one from the Materials Project, and the Materials Project or the COD lists a sample in its space group.", "Its opposed Fe moments are equal, as in an antiferromagnet, and it counts as ferrimagnetic only because no symmetry relates their sites.", "Occupations of the d shells' natural orbitals, out of 1 for each spin, with U = 2.5 eV on Fe: Fe1, majority 1.00 × 3, 0.99 × 2 and minority 0.26, 0.23, 0.12, 0.11, 0.09; Fe2, majority 1.00 × 3, 0.99 × 2 and minority 0.25, 0.24, 0.12, 0.10, 0.09.", "The band gap runs from the top of the valence bands at Γ in the spin of the negative moments to the bottom of the conduction bands at a point near k = (0.4, 0, 0) in the other. The least direct gap within one spin lies at Γ. Here k is in the reciprocal axes of the conventional cell."]}, "run_times": {"relaxation_and_ground_state": ["The learned potential PET-OMat, first guess at the structure, which DFT may not use (40 atoms): 11 s on 4 vCPUs (AMD EPYC).", "r²SCAN+U single point, 52 runs (spin-polarised): from 15 s (40 atoms, 24 k-points, light settings) to 52 s (40 atoms, 90 k-points) on 16 vCPUs (AMD EPYC), summing to 21 min.", "r²SCAN+U single point (40 atoms, 24 k-points, light settings): 31 s on 4 vCPUs (AMD EPYC).", "r²SCAN+U relaxation, 3 runs (spin-polarised, 5 steps): from 42 s (40 atoms, 24 k-points) to 88 s (80 atoms, 12 k-points) on 16 vCPUs (AMD EPYC), summing to 2.9 min.", "r²SCAN+U single point with band energies, 3 runs (40 atoms, 90 k-points, spin-polarised): from 64 s (bands at 17 k-points) to 81 s (bands at 36 k-points) on 16 vCPUs (AMD EPYC), summing to 3.6 min.", "Together these used 7.4 vCPU-hours."]}}